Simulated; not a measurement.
{"formula": "Sc5Mg4", "space_group": "I4/mmm", "property": "altermagnetism and spin splitting", "method": {"name": "r²SCAN", "program": "dft", "known_error": "Its classing of a given order agreed with a second analysis for all 137 antiferromagnets in our tests, so it is as sure as the calculated order and structure."}, "notes": ["The remaining notes are on the crystal's structure and ground state.", "r²SCAN can give a metal moments that are too large, or that the real one lacks, and can choose the wrong order."], "caution": "The crystal's structure or ground state is in some doubt; see the notes after the results.", "structure": {"cell": {"a": 9.601, "c": 4.67}, "sites": [["Sc", "2a", 0, 0, 0], ["Sc", "8h", 0.3352, 0.3352, 0], ["Mg", "8i", 0.3367, 0, 0]], "relaxed_in": "r²SCAN", "starting_structure": "a calculated one from the Alexandria database"}, "values": {"is_altermagnet": false, "largest_spin_moment_within_a_sphere_μB": 0.61}, "ground_state": {"method": "r²SCAN", "program": "dft", "energy_above_hull_meV_per_atom": 46, "magnetic_order": "antiferromagnetic", "kind_of_order_is_decided_in_this_method": false}, "notes_on_the_results": {"notes": ["In the calculated order, spins are parallel out to 3.23 Å, and opposed in all of the Sc2–Sc2 pairs at 3.29 Å and in none at 4.48 Å. An element's sites are numbered as they come in the structure. The real crystal's pattern can be another.", "It isn't an altermagnet, since a translation takes one spin's atoms to the other's, which makes the two spins' bands the same at every k-point. None of the orders that were searched is one.", "The remaining notes are on the crystal's structure and ground state.", "The magnetic order is undecided, since the lowest states are too close to rank with confidence."]}}